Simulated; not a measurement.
{"formula": "S", "space_group": "R-3", "property": "sound speeds, the Debye temperature, and rough estimates of the thermal conductivity", "method": {"name": "Christoffel's equation for sound, starting from the crystal as relaxed in r²SCAN+D3", "program": "dft", "run_in": "r²SCAN+D3", "by_quantity": ["Debye temperature, longitudinal speed of sound, transverse speed of sound: r²SCAN+D3, from the elastic constants"], "in_general": "The elastic constants, from strained cells in the ground state's own method, give the speeds and the Debye temperature. Cahill's model gives the conductivity of a glass, and Slack's formula a rough one for the crystal, with no scattering calculated and the anharmonicity guessed from Poisson's ratio. In our test on 51 measured crystals, with r²SCAN's elastic constants, Slack's was typically off by a factor of 2.6, either way. The ground state's own program gives the stresses. Our own scripts fit the elastic constants to them, and apply the published formulas.", "caveats": ["Its strongest bonds join up in one direction at most, so the forces between its chains, molecules, ions or lone atoms set most of its speeds. Vibrations, which are left out, would soften those forces. Cahill's model counts every atom, and so can be too high for a crystal of stiff molecules."]}, "notes": ["Its strongest bonds join up in one direction at most, so the forces between its chains, molecules, ions or lone atoms set most of its speeds. Vibrations, which are left out, would soften those forces. Cahill's model counts every atom, and so can be too high for a crystal of stiff molecules."], "structure": {"cell": {"a": 10.734, "c": 4.196}, "sites": [["S", "18f", 0.0424, 0.1913, 0.1055]], "relaxed_in": "r²SCAN+D3", "starting_structure": "a measured one from the Crystallography Open Database"}, "values": {"longitudinal_sound_speed_of_a_polycrystal_in_km/s": 3.28, "shear_sound_speed_of_a_polycrystal_in_km/s": 1.97, "Debye_mean_of_the_sound_speeds_in_km/s": 2.11, "highest_sound_speed_in_any_direction_in_km/s": 3.95, "lowest_sound_speed_in_any_direction_in_km/s": 1.53, "acoustic_impedance_of_a_polycrystal_in_MRayl": 7.5, "Debye_temperature_from_the_elastic_constants_in_K": 220, "least_lattice_thermal_conductivity_at_300_K_by_Cahill's_model_in_W/(m_K)": 0.48, "lattice_thermal_conductivity_at_300_K_by_Slack's_formula_in_W/(m_K)": 1.7}, "notes_on_the_results": {"notes": ["Sound, from the elastic constants by the DFT code's r²SCAN+D3: in a polycrystal 3.28 km/s lengthwise and 1.97 in shear, from a bulk modulus of 12.9 GPa, a shear modulus of 8.9 GPa and a density of 2.29 g/cm³. Its acoustic impedance is 7.5 MRayl.", "The three waves' speeds in km/s are 3.83, 2.48 and 1.65 along a; 2.69, 1.86 and 1.86 along c. Over all directions they range from 1.53 to 3.95.", "Debye temperature: 220 K, from a mean speed of 2.11 km/s, which is over the single crystal's directions and weights the slowest waves most.", "Cahill's model gives 0.48 W/(m K) at 300 K for the conductivity that its lattice would have as a glass, which is roughly the least that it could have.", "Slack's formula gives 1.7 W/(m K) at 300 K, for 6 atoms in the primitive cell and a Grüneisen parameter of 1.37, which is only guessed from Poisson's ratio, 0.22. No scattering of phonons was calculated."]}, "run_times": {"this_calculation": ["r²SCAN+D3 relaxation in a fixed cell for the elastic constants, 4 runs (6 atoms, 135 k-points): from 5 s to 10 s (both of those: 6 steps) on 16 vCPUs, summing to 27 s.", "r²SCAN+D3 relaxation in a fixed cell for the elastic constants (6 atoms, 135 k-points, 1 step): 4 s on 4 vCPUs (Intel Xeon).", "Together these used 7.5 vCPU-minutes."]}}